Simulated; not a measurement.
{"formula": "Rb4NaMn3Br12", "space_group": "Im-3m", "property": "band gap", "method": {"name": "HSE06, without phonons or spin–orbit coupling", "program": "dft", "known_error": "In our tests HSE06 and r²SCAN disagreed on which magnets are half-metals, as on Co₂MnSi and Co₂FeSi, and we have no test of one spin's gap against measurement."}, "notes": ["HSE06 exaggerates a metal's splitting of the spins, and can make a half-metal of one that really has no such gap, or no moments.", "The calculation keeps the crystal's symmetry, so it could miss a gap that needs orbitals or charges to order, or atoms to pair.", "The remaining notes are on the crystal's structure and ground state.", "r²SCAN+U+rVV10 can choose the wrong magnetic order, or give one to a crystal that really has none."], "caution": "The crystal's structure or ground state is in some doubt; see the notes after the results.", "structure": {"cell": {"a": 10.686}, "sites": [["Rb", "8c", 0.25, 0.25, 0.25], ["Na", "2a", 0, 0, 0], ["Mn", "6b", 0, 0.5, 0.5], ["Br", "12d", 0.25, 0, 0.5], ["Br", "12e", 0.2624, 0, 0]], "relaxed_in": "r²SCAN+U+rVV10 (U = 1.7 eV on Mn)", "starting_structure": "a calculated one from the Alexandria database"}, "values": {"band_gap_eV": 0.0, "gap_of_one_spin_eV": 4.59, "sizes_of_the_largest_moments_within_atomic_spheres_μB": {"Mn": 4.37}}, "ground_state": {"method": "r²SCAN+U+rVV10", "program": "dft", "energy_above_hull_meV_per_atom": 27, "band_gap_eV": 0.0, "magnetic_order": "ferromagnetic"}, "notes_on_the_results": {"notes": ["It is a half-metal in HSE06: the minority spin has a gap of 4.59 eV, with the Fermi level about 0.7 eV above the gap's lower edge.", "In r²SCAN+U+rVV10 it is a half-metal too.", "The remaining notes are on the crystal's structure and ground state.", "The ground state's Fermi level lies about 0.2 eV below a gap of about 3.0 eV, with 1 hole between them for every 20 atoms. A functional without exact exchange, or a high symmetry, can spread out a carrier that the real crystal traps.", "The crystal comes out as a metal with its U, which suits insulators: a U favours moments, and an order of charges or orbitals that would open a gap can be missed."]}, "run_times": {"this_property": ["HSE06 single point with band energies (20 atoms, 3×3×3 k-mesh, bands at 5 k-points, spin-polarised): 1.9 min on 16 vCPUs (Intel Xeon).", "HSE06 single point with band energies (20 atoms, 3×3×3 k-mesh, bands at 5 k-points, spin-polarised): 55 s on 32 vCPUs (Intel Xeon).", "PBEsol+U single point, 2 runs (20 atoms, 2×2×2 k-mesh, spin-polarised): 11 to 23 s each on 4 vCPUs (Intel Xeon).", "PBEsol+U search for the lowest filling of the orbitals (20 atoms, 2×2×2 k-mesh, spin-polarised, light settings): 13 s on 4 vCPUs (Intel Xeon).", "Together these used 64 vCPU-minutes."]}}